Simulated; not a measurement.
{"formula": "Zn5Ga3", "space_group": "Cmmm", "property": "orbital make-up of the electronic states", "method": {"name": "r²SCAN, with Löwdin's projections of the states", "program": "our DFT code", "known_error": "In our tests on 61 crystals, our DFT code and VASP agreed within 0.05 eV on a centre and 1 point on a share nine times in ten, but another choice of orbitals often changes a share by 10 to 60% of itself, and typically moves a centre by 0.1 eV, or by 0.3 for an early metal's d and 0.7 for a metal's p."}, "notes": ["Our DFT code projects the states on free atoms' orbitals, made orthogonal by Löwdin's method, and our own script averages over energy, so counts and shares are approximate.", "A shell's centre is the mean energy of the middle 80% of its filled states, over all its element's atoms, and its marks are the means around their 10% and 90% points. Its count includes its share of the bonds, so a formally empty shell has one too.", "In our tests against measurement (in arXiv:1505.05245 and arXiv:2007.11150), r²SCAN put the d states of Zn and Cd 1.6 to 3.2 eV too high.", "Energies are from the Fermi level, and states are counted down to −17 eV. A shell may have gaps between its marks, so its centre is a mean and needn't be a level. Weight in a distant band can pull a mark far out, and the centre too.", "Densities of states are of both spins, and are converged to about 5%, except beside narrow peaks and in dips. Those at the Fermi level are averaged over about 0.1 eV, so beside a steep edge they take in its tail."], "caution": "Some of these results are doubtful; see the notes after them.", "structure": {"cell": {"a": 7.922, "b": 7.889, "c": 3.946}, "sites": [["Zn", "2a", 0, 0, 0], ["Zn", "4e", 0.25, 0.25, 0], ["Zn", "4h", 0.2466, 0, 0.5], ["Ga", "2b", 0.5, 0, 0], ["Ga", "4j", 0, 0.2458, 0.5]], "relaxed_in": "r²SCAN", "starting_structure": "a calculated one from the Alexandria database"}, "values": {"filled_shells": {"Zn 3d": {"electrons_per_atom": 10.0, "centre_eV": -7.91, "lower_mark_eV": -8.4, "upper_mark_eV": -7.4}, "Ga 4s": {"electrons_per_atom": 1.5, "centre_eV": -6.38, "lower_mark_eV": -10.4, "upper_mark_eV": -1.5}, "Ga 4p": {"electrons_per_atom": 2.9, "centre_eV": -4.33, "lower_mark_eV": -9.0, "upper_mark_eV": -0.8}}, "states_at_the_fermi_level_per_eV_per_atom": 0.28, "mean_states_per_eV_per_atom_in_ranges_from_the_fermi_level": {"−1.5 to 0 eV": 0.28, "−0.3 to 0 eV": 0.28, "0 to 0.3 eV": 0.3, "0 to 1.5 eV": 0.31}, "shares_at_the_fermi_level_percent": {"Ga 4p": 43, "Ga 4s": 13, "Zn 3d": 2, "the rest": 42}, "states_at_the_fermi_level_per_eV_per_atom_of_its_element": {"Zn 3d": 0.01, "Ga 4s": 0.093, "Ga 4p": 0.32}}, "ground_state": {"method": "r²SCAN", "program": "our DFT code", "energy_above_hull_meV_per_atom": 79, "magnetic_order": "none"}, "notes_on_the_results": {"notes": ["Within 1.5 eV of the Fermi level the density of states, per eV and atom and averaged over about 0.1 eV, is highest (0.33) at +1.00 eV. Within 1.5 eV of the Fermi level it is lowest (0.27) at −0.35 eV.", "The rest of the states lies in shells that aren't named, such as most elements' outer s, or in no orbital, as between the atoms. At the Fermi level it is so large that the named shells are a poor description. Most metals' empty p shells aren't projected on, so their neighbours' counts and shares take in part of that weight."]}, "run_times": {"this_property": ["Our DFT code, r²SCAN single point with density of states (8 atoms, 441 k-points, 2,448-point k-mesh for the density of states): 18 s on 16 vCPUs (AMD EPYC)."]}}